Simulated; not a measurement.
{"formula": "Mg2RhIn2", "space_group": "I4_1/amd", "property": "relaxed structure and formation energy", "method": {"name": "r²SCAN", "program": "dft", "known_error": "On alloys and other crystals with few anions or none in our tests, it missed measured formation enthalpies by 0.05 eV per atom and volumes by 1.5% on average. Its competing phases and elements may have used any of our builds. Put on one zero, their energies agreed within 0.13 meV per atom in nine of ten, but about one magnetic run in fifty ended in another state."}, "notes": ["A learned potential took the relaxation's first steps, and DFT finished it. No distortion of lower symmetry was looked for, except any that an order of spins or orbitals brings, so the crystal may be unstable against one.", "The hull is built from a list of measured and predicted phases of these elements, in the same method. Most of those were relaxed by a learned potential and then loosely by DFT, which in a few left the potential's cell as it was.", "In our tests the cohesive energies of 22 transition metals missed by 0.4 eV per atom on average, and a compound carries its elements' errors in proportion.", "The states at the Fermi level are averaged over about 0.1 eV.", "The formation energy is relative to hcp Mg, fcc Rh and tetragonal In.", "Our list of phases has no other structure of this formula, so none was compared."], "structure": {"origin_choice": 2, "cell": {"a": 4.534, "c": 20.536}, "sites": [["Mg", "8e", 0, 0.25, 0.1934], ["Rh", "4a", 0, 0.75, 0.125], ["In", "8e", 0, 0.25, 0.0511]], "relaxed_in": "r²SCAN", "before_relaxation": {"source": "a calculated one from the Alexandria database", "space_group": "I4_1/amd", "origin_choice": 2, "cell": {"a": 4.503, "c": 21.517}, "sites": [["Mg", "8e", 0, 0.25, 0.1941], ["Rh", "4a", 0, 0.75, 0.125], ["In", "8e", 0, 0.25, 0.0532]]}}, "values": {"formation_energy_eV_per_atom": -0.282, "energy_above_hull_meV_per_atom": 91, "cohesive_energy_eV_per_atom": 3.01, "band_gap_eV": 0.0, "states_at_fermi_level_per_eV_per_atom": 0.42, "unenhanced_sommerfeld_coefficient_mJ_per_K2_per_mol_of_atoms": 1.0, "density_g_per_cm3": 6.0, "volume_Å3_per_atom": 21.1, "magnetic_order": "none", "dimensions_of_bonding": 3, "is_polar": false, "nearest_neighbours_Å": {"Mg–Rh": 2.67, "Rh–In": 2.73}, "neighbours": {"Mg": "2 Rh at 2.67 Å, 7 In (1 at 2.92, 2 at 3.17 and 4 at 3.21 Å) and 2 Mg at 3.25 Å", "Rh": "4 Mg at 2.67 Å and 4 In at 2.73 Å", "In": "2 Rh at 2.73 Å, 7 Mg (1 at 2.92, 2 at 3.17 and 4 at 3.21 Å) and 2 In at 3.09 Å"}, "lowest_mixture_of_other_formulas": [{"formula": "Mg2RhIn3", "space_group": "Pmma", "share_of_atoms": 0.6, "formation_energy_eV_per_atom": -0.337, "structure_is_by_analogy": true}, {"formula": "Mg3RhIn", "space_group": "Cmcm", "share_of_atoms": 0.25, "formation_energy_eV_per_atom": -0.377, "structure_is_by_analogy": true}, {"formula": "MgRhIn", "space_group": "P4_2/mmc", "share_of_atoms": 0.15, "formation_energy_eV_per_atom": -0.513, "structure_is_from": "Alexandria"}], "energy_above_that_mixture_meV_per_atom": 91}, "notes_on_the_results": {"notes": ["No lower state came from starting with parallel or opposed spins."]}, "run_times": {"relaxation_and_ground_state": ["The learned potential PET-MAD, first guess at the structure, which DFT may not use (10 atoms): 12 s on 4 vCPUs (AMD EPYC).", "r²SCAN single point, 7 runs (10 atoms): from 8 s (144 k-points, light settings) to 25 s (144 k-points, spin-polarised, light settings) on 4 vCPUs (Intel Xeon), summing to 1.9 min.", "r²SCAN single point, 4 runs (20 atoms, spin-polarised, light settings): from 6 s to 17 s (both of those: 100 k-points) on 16 vCPUs, summing to 50 s.", "r²SCAN relaxation (10 atoms, 243 k-points, 7 steps): 4 s on 16 vCPUs (AMD EPYC).", "r²SCAN single point with band energies (10 atoms, 243 k-points, bands at 127 k-points): 11 s on 16 vCPUs (Intel Xeon).", "Together these used 26 vCPU-minutes."]}}